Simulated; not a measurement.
{"formula": "Ta4CN3", "space_group": "Pm-3m", "property": "core-level shift in X-ray photoemission", "of": {"line": "N 1s", "reference": "TiN, in space group 225"}, "method": {"name": "r²SCAN without spin–orbit coupling, with a core electron lifted to the Fermi level on one atom in a supercell of 32 atoms, and the valence electrons relaxed (ΔSCF). Our own script subtracts the reference crystal's result", "program": "VASP 6.6.1", "known_error": "In our tests on 43 lines of metals it missed the measured shifts by 0.3 eV on average, and Pd's and Pt's in intermetallics were about 0.6 too high."}, "notes": ["A positive shift is a higher binding energy than the reference's. The initial-state part is from the level's depth in the ground state, and the screening part is positive where the hole is screened less well than in the reference. Satellites, vibrations and surfaces are left out.", "The level's depth is from the crystal's own cell, and the screening part from two runs of the supercell with the same settings, with the hole and without. There the hole's atom is a species of its own, and the others may have softer PAW files.", "The reference was calculated at its measured structure."], "structure": {"cell": {"a": 4.412}, "sites": [["Ta", "1a", 0, 0, 0], ["Ta", "3c", 0, 0.5, 0.5], ["C", "1b", 0.5, 0.5, 0.5], ["N", "3d", 0.5, 0, 0]], "relaxed_in": "r²SCAN", "starting_structure": "an ordered model of a disordered alloy, made by putting other elements into a structure from the Materials Project or the Crystallography Open Database and relaxing it with the learned potential PET-OMat"}, "values": {"binding_energy_from_the_fermi_level_eV": 398.3, "binding_energy_shift_eV": 1.13, "initial_state_part_eV": 1.16, "screening_part_eV": -0.03, "counted_from": "the Fermi level", "reference_counted_from": "the Fermi level"}, "ground_state": {"method": "r²SCAN", "program": "our DFT code", "energy_above_hull_meV_per_atom": 284, "magnetic_order": "none"}, "run_times": {"this_property": ["VASP, r²SCAN ground state with its core levels, 2 runs: 46 s (2 atoms, 22×22×22 k-mesh) and 50 s (8 atoms, 11×11×11 k-mesh) on 16 vCPUs (AMD EPYC).", "VASP, r²SCAN ΔSCF core-level binding energy from a ground state and a core-hole run, 2 runs (4×4×4 k-mesh): 2.0 min (32 atoms) and 6.1 min (54 atoms) on 16 vCPUs (AMD EPYC).", "Together these used 2.6 vCPU-hours.", "Its runs, timed or not, include those on its reference."]}}